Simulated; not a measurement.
{"formula": "TlNBr", "space_group": "P2_1/c", "property": "electric field gradients and quadrupole couplings", "method": {"name": "r²SCAN+rVV10", "program": "dft", "known_error": "In our tests on 74 crystals, 83 quadrupole couplings of various elements lay typically 10% from the measured ones, and within 25% four times in five, though small ones can be far off."}, "notes": ["The gradients are for atoms at rest. Vzz is the tensor's principal value of largest size. A coupling is the size of eQVzz/h, for the isotope's tabulated quadrupole moment Q (Stone, IAEA, INDC(NDS)-0833, 2021).", "Spin–orbit coupling is left out, which can move the gradients at and beside Tl. In our tests it moved some heavy elements' by next to nothing, and Bi's in Bi₂Se₃ by over half.", "We haven't compared a gradient at Tl with measurement, so the known error doesn't cover it.", "The remaining notes are on the crystal's structure and ground state.", "Without spin–orbit coupling, the gap in r²SCAN+rVV10 of a halide of Tl or Pb is typically about 10% too narrow.", "With spin–orbit coupling a gap in r²SCAN+rVV10 is usually too narrow, so it needn't be nearer the real one than the gap without."], "caution": "Some of these results are doubtful; see the notes after them.", "structure": {"cell": {"a": 9.826, "b": 4.48, "c": 9.258, "beta": 75.24}, "sites": [["Tl", "4e", 0.1895, 0.2508, 0.3242], ["N", "4e", 0.5056, 0.0486, 0.9446], ["Br", "4e", 0.1338, 0.7479, 0.0888]], "relaxed_in": "r²SCAN+rVV10", "starting_structure": "a calculated one from the Alexandria database"}, "values": {"sites": {"Tl": {"Vzz_1e21_V_per_m2": -1.98, "asymmetry": 0.83}, "N": {"Vzz_1e21_V_per_m2": -11.4, "asymmetry": 0.03, "isotope": "14N", "quadrupole_coupling_size_MHz": 5.62, "highest_NQR_line_MHz": 4.25}, "Br": {"Vzz_1e21_V_per_m2": -1.21, "asymmetry": 0.91, "Vzz_axis": "at 22° to its shortest bond (to Tl)", "isotope": "79Br", "quadrupole_coupling_size_MHz": 9.05, "highest_NQR_line_MHz": 5.12}}}, "ground_state": {"method": "r²SCAN+rVV10", "program": "dft", "energy_above_hull_meV_per_atom": 60, "magnetic_order": "none"}, "notes_on_the_results": {"notes": ["By Löwdin's projections, Br's p orbital along the axis of Vzz holds 1.81 electrons, and the two across it 1.78 each on average. These counts move charge from anions to cations, so they compare only between sites with like neighbours, and to about 0.03 electron. In our tests an imbalance of under 0.2 electron followed the gradient poorly.", "Where the asymmetry is near 1, Vzz's sign and axis say little.", "The remaining notes are on the crystal's structure and ground state.", "The crystal's relaxation moved far from the starting structure."]}, "run_times": {"this_property": ["r²SCAN+rVV10 single point with electric field gradients (12 atoms, 100 k-points): 10 s on 16 vCPUs (Intel Xeon).", "r²SCAN+rVV10 single point (12 atoms, 100 k-points): 12 s on 16 vCPUs (Intel Xeon).", "Together these used 5.9 vCPU-minutes."]}}